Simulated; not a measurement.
{"property": "core-level binding energies and their shifts (XPS)", "surface": "bare CoSi₂(111), ending in a Si–Co–Si trilayer", "species": "W(CO)6 (hexacarbonyltungsten), adsorbed whole. 1 of its C is bonded to 1 Co of the surface; its W is bonded to 1 Si of the surface; 2 of its O are each bonded to 1 Si of the surface; 1 of its C is bonded to 1 Co and 2 Si of the surface.", "structure_from": "r²SCAN+rVV10 in our DFT code relaxed it, after a search with a learned potential. It's the lowest structure found in which the adsorbate stays whole, but the search also met a lower product of a reaction. In that functional it lies at -0.95 eV from the clean slab and the free adsorbate.", "series": ["Core levels after adsorption of the metal carbonyls on bare CoSi₂(111), ending in a Si–Co–Si trilayer, changing the metal", "Core levels after adsorption of compounds of W on bare CoSi₂(111), ending in a Si–Co–Si trilayer, changing the ligands", "Core levels after adsorption of W(CO)6 on bare silicides and aluminides, changing the compound"], "slab": "The slab was cut from the bulk crystal, with 3 Si–Co–Si trilayers. The lowest is held at the bulk's places. Here its cell has 54 Si, 27 Co, W, 6 C and 6 O in all, on 1.10 nm², which makes 0.91 of the added species per nm².", "definition": "A binding energy is the energy that takes one electron out of that atom's core shell, with the other electrons relaxed and the nuclei held, as in the main line of an X-ray photoelectron spectrum (XPS). It counts from the Fermi level. For a shift from a gas, the clean face's work function is added. A shift is this line less the other, so that a positive one is a higher binding energy. Its initial-state part is the change in the depth of the shell's Kohn–Sham level without a hole, and its final-state part is the rest, which is negative where the hole is better screened. Satellites, multiplets and vibrations are left out.", "method": "Plane-wave PAW DFT in VASP 6.6.1, in r²SCAN, RPBE and PBEsol, all on that one structure, with a cutoff of 450 eV, real-space projectors, Gaussian smearing of 0.15 eV, a shifted 3×3 mesh, and the Coulomb kernel cut off across the vacuum. The PAW files are Si_GW, Co, W_sv_GW, C and O. Each energy is the difference of two self-consistent total energies, with and without the hole (ΔSCF). The hole is spherical and has no spin, and the rest of the core is frozen. The runs have no spin. The electron goes to the Fermi level. Our own classical correction, for a charge and its mirror image with the calculated dipole, takes out the repulsion of the hole's periodic images. Charges are Bader's, from critic2, and count the hole's own. They're only a rough guide to a shift, since a hole makes its atom's basin swell, and the border between two atoms of one element moves easily. So a species' gain of Bader electrons overstates what the hole draws from the slab, most of all where its atom is bonded to the surface. A bond here is a distance within about 0.4 Å of the sum of two covalent radii.", "scale": "The calculation gives only differences, so each functional is made to match one measured line of each element, which no shift depends on: W 4f7/2 at 31.4 eV from the Fermi level in tungsten (as given by the X-Ray Data Booklet); O 1s at 539.9 eV in H2O gas (as given by Ozaki et al., 2016); C 1s at 290.84 eV in CH4 gas (as given by Wang and Chong, 2025); Si 2p3/2 at 107.1 eV in SiH4 gas (our estimate from the 107.3 eV that Ozaki et al., 2016 give for Si 2p, which we take for the doublet's centre); Co 2p3/2 at 778.06 eV from the Fermi level in CoTe₂ (as given by Shelke et al., 2025).", "known_errors": "Our lab check was on faces of metals, clean and with atoms or small molecules. r²SCAN missed 19 measured shifts of the substrate's own top atoms by 0.07 eV on average, or 20% of their mean size (RPBE by 0.06 eV and PBEsol by 0.06 eV), and by 0.1 at most, and had the right sign in 15 of the 15 of 0.2 eV or more. It missed 34 binding energies by 0.20 eV on average, or 0.05% (RPBE by 0.26 eV and PBEsol by 0.27 eV), and by 0.7 at most. In a change of those from one species or surface to another it missed by 0.29 eV, or 23% of the changes' mean size. That met our own marks. It had no case like this one, with such a species on this sort of substrate, so these values' errors may be larger. A transition metal's own line in a compound is less sure: r²SCAN missed 6 measured shifts of Ti, Cr, Fe and Co between gases by 0.45 eV on average, or 18% (HSE06 by 0.30 eV). The scale of W and Co is set in a metallic crystal, and carries over to other materials less well. On such scales r²SCAN's binding energies of gases were off from measurements by -0.1 to +0.1 eV for Sn, -1.2 to -0.3 eV for Ti, -1.1 to -0.3 eV for Cr, +0.3 to +0.4 eV for Fe and +0.2 to +0.9 eV for Co (at most 0.3%), and no other element was tested. A distance between such a line and another element's has that error too, and shifts between like compounds should be surer. On the molecules by which we chose the PAW files, r²SCAN's shifts differed on average from those of all-electron PySCF, whose whole core relaxes, by 0.07 eV for W (1%; 4 molecules; 0.03 eV in the final-state part alone), 0.03 eV for O (2%; 8 molecules; 0.05 eV in the final-state part alone), 0.05 eV for C (1%; 10 molecules; 0.03 eV in the final-state part alone), 0.18 eV for Si (7%; 6 molecules; 0.11 eV in the final-state part alone) and 0.04 eV for Co (5%; 2 molecules; 0.17 eV in the final-state part alone). In tests on Al, Cu or Ru, a line moved by 0.02 eV on average and 0.07 at most with the holes twice as far apart, at the same coverage (6 holes, in PBEsol); by 0.01 eV on average and 0.02 at most with a finer k-mesh (6 holes, in PBEsol); by 0.04 eV on average and 0.14 at most with a cutoff of 600 eV and exact projectors (6 holes, in r²SCAN). At the top of a tall species the holes' distance moved one by 0.11 eV. No thicker slab of a metal was tested. No shift of a surface species from a free molecule was checked against measurements, and such a one also has the error of the face's vacuum level. The lines are for this coverage, and include the field of the species in the other cells. In three PBEsol tests outside metals, a quarter of the coverage moved a line by 0.14 to 0.37 eV, or 14 to 27% of the species' change to the vacuum level. A line also depends on its structure: bonds 0.02 Å shorter moved one molecule's Hf 4f by 0.22 eV.", "doubts_on_the_structure": ["It counts as whole, but has 1 W–C bond stretched by over 18%, and so has gone part of the way to a reaction."], "not_calculated": "The lines of 1 further sort of atom in or beside the species.", "substrate": {"about": "Its own lines are of a hole in a supercell of 81 atoms of the bulk crystal, at the slab's calculated lattice. The scales' crystals have lattices of their own, so even a pure metal's line can differ a little from the one that sets its scale.", "binding_energy_eV": {"Co 2p3/2": {"r²SCAN": 778.54, "RPBE": 778.61, "PBEsol": 778.59}, "Si 2p3/2": {"r²SCAN": 99.39, "RPBE": 99.5, "PBEsol": 99.58}}, "clean_face's_work_function_eV": {"r²SCAN": 5.29, "RPBE": 5.06, "PBEsol": 5.2}, "work_function_with_the_species_in_r²SCAN_eV": 5.22}, "lines": [{"line": "W 4f7/2", "atom": "W1", "which_is": "W in W(CO)6, bonded to 6 C, and to Si of the surface", "atoms_like_it_with_itself": 1, "bond_lengths_ang": {"C": [2.0, 2.03, 2.04, 2.08, 2.16, 2.52], "surface Si": [2.6]}, "height_over_the_clean_face's_outermost_heavy_atom_ang": 2.2, "binding_energy_eV": {"r²SCAN": 31.4, "RPBE": 31.42, "PBEsol": 31.39}, "in_r²SCAN": {"bader_charge_without_and_with_the_hole_e": [1.49, 1.15], "species'_gain_of_bader_electrons_with_the_hole": 0.9, "correction_for_the_hole's_images_already_included_eV": -0.02}}, {"line": "O 1s", "atom": "O2", "which_is": "O in W(CO)6, bonded to C, and to Si of the surface", "atoms_like_it_with_itself": 1, "bond_lengths_ang": {"C": [1.39], "surface Si": [1.75]}, "height_over_the_clean_face's_outermost_heavy_atom_ang": 1.3, "binding_energy_eV": {"r²SCAN": 530.93, "RPBE": 530.95, "PBEsol": 531.12}, "in_r²SCAN": {"bader_charge_without_and_with_the_hole_e": [-1.32, -0.83], "species'_gain_of_bader_electrons_with_the_hole": 0.73, "correction_for_the_hole's_images_already_included_eV": 0.0}}, {"line": "O 1s", "atom": "O3", "which_is": "O in W(CO)6, bonded to C, and to Si of the surface", "atoms_like_it_with_itself": 1, "bond_lengths_ang": {"C": [1.28], "surface Si": [1.82]}, "height_over_the_clean_face's_outermost_heavy_atom_ang": 1.7, "binding_energy_eV": {"r²SCAN": 532.11, "RPBE": 532.07, "PBEsol": 532.21}, "in_r²SCAN": {"bader_charge_without_and_with_the_hole_e": [-1.32, -0.84], "species'_gain_of_bader_electrons_with_the_hole": 0.8, "correction_for_the_hole's_images_already_included_eV": 0.0}}, {"line": "C 1s", "atom": "C4", "which_is": "C in W(CO)6, bonded to O and W, and to 2 Si and Co of the surface", "atoms_like_it_with_itself": 1, "bond_lengths_ang": {"O": [1.39], "W": [2.52], "surface Si": [1.97, 2.17], "surface Co": [2.01]}, "height_over_the_clean_face's_outermost_heavy_atom_ang": 0.8, "binding_energy_eV": {"r²SCAN": 284.56, "RPBE": 284.63, "PBEsol": 284.86}, "in_r²SCAN": {"bader_charge_without_and_with_the_hole_e": [-0.55, -0.94], "species'_gain_of_bader_electrons_with_the_hole": 0.98, "correction_for_the_hole's_images_already_included_eV": 0.0}}, {"line": "C 1s", "atom": "C5", "which_is": "C in W(CO)6, bonded to O and W, and to Co of the surface", "atoms_like_it_with_itself": 1, "bond_lengths_ang": {"O": [1.28], "W": [2.16], "surface Co": [1.81]}, "height_over_the_clean_face's_outermost_heavy_atom_ang": 1.4, "binding_energy_eV": {"r²SCAN": 285.25, "RPBE": 285.2, "PBEsol": 285.42}, "in_r²SCAN": {"bader_charge_without_and_with_the_hole_e": [0.33, -0.36], "species'_gain_of_bader_electrons_with_the_hole": 1.11, "correction_for_the_hole's_images_already_included_eV": 0.0}}, {"line": "O 1s", "atom": "O6", "which_is": "O in W(CO)6, bonded to C", "atoms_like_it_with_itself": 4, "bond_lengths_ang": {"C": [1.15]}, "height_over_the_clean_face's_outermost_heavy_atom_ang": 3.0, "binding_energy_eV": {"r²SCAN": 532.18, "RPBE": 532.13, "PBEsol": 532.22}, "in_r²SCAN": {"bader_charge_without_and_with_the_hole_e": [-1.14, -0.73], "species'_gain_of_bader_electrons_with_the_hole": 0.82, "range_of_the_like_atoms'_initial-state_shifts_from_this_one_eV": [-0.11, 0.41], "correction_for_the_hole's_images_already_included_eV": -0.02}}, {"line": "C 1s", "atom": "C7", "which_is": "C in W(CO)6, bonded to O and W", "atoms_like_it_with_itself": 4, "bond_lengths_ang": {"O": [1.15], "W": [2.08]}, "height_over_the_clean_face's_outermost_heavy_atom_ang": 2.5, "binding_energy_eV": {"r²SCAN": 285.8, "RPBE": 285.65, "PBEsol": 285.87}, "in_r²SCAN": {"bader_charge_without_and_with_the_hole_e": [0.82, 0.21], "species'_gain_of_bader_electrons_with_the_hole": 0.89, "range_of_the_like_atoms'_initial-state_shifts_from_this_one_eV": [0.0, 0.29], "correction_for_the_hole's_images_already_included_eV": -0.01}}, {"line": "Si 2p3/2", "atom": "Si8", "which_is": "surface Si bonded to 3 Co and 2 Si, and to C and W of the species", "atoms_like_it_with_itself": 1, "bond_lengths_ang": {"Co": [2.22, 2.26, 2.26], "Si": [2.52, 2.62], "species C": [2.17], "species W": [2.6]}, "height_over_the_clean_face's_outermost_heavy_atom_ang": -0.1, "binding_energy_eV": {"r²SCAN": 99.33, "RPBE": 99.43, "PBEsol": 99.52}, "shifts": [{"from": "the substrate's own line", "eV": {"r²SCAN": -0.06, "RPBE": -0.07, "PBEsol": -0.06}, "initial-state_part_in_r²SCAN_eV": -0.01, "final-state_part_in_r²SCAN_eV": -0.05}], "in_r²SCAN": {"bader_charge_without_and_with_the_hole_e": [0.77, -0.25], "correction_for_the_hole's_images_already_included_eV": 0.0}}, {"line": "Co 2p3/2", "atom": "Co9", "which_is": "surface Co bonded to 7 Si, and to C of the species", "atoms_like_it_with_itself": 1, "bond_lengths_ang": {"Si": "2.19 to 2.42", "species C": [2.01]}, "height_over_the_clean_face's_outermost_heavy_atom_ang": -1.2, "binding_energy_eV": {"r²SCAN": 778.58, "RPBE": 778.63, "PBEsol": 778.62}, "shifts": [{"from": "the substrate's own line", "eV": {"r²SCAN": 0.04, "RPBE": 0.03, "PBEsol": 0.03}, "initial-state_part_in_r²SCAN_eV": 0.08, "final-state_part_in_r²SCAN_eV": -0.04}], "in_r²SCAN": {"bader_charge_without_and_with_the_hole_e": [-1.05, -0.75], "correction_for_the_hole's_images_already_included_eV": 0.0}}, {"line": "Co 2p3/2", "atom": "Co10", "which_is": "surface Co bonded to 7 Si, and to C of the species", "atoms_like_it_with_itself": 1, "bond_lengths_ang": {"Si": "2.26 to 2.58", "species C": [1.81]}, "height_over_the_clean_face's_outermost_heavy_atom_ang": -0.3, "binding_energy_eV": {"r²SCAN": 779.07, "RPBE": 779.1, "PBEsol": 779.09}, "shifts": [{"from": "the substrate's own line", "eV": {"r²SCAN": 0.53, "RPBE": 0.49, "PBEsol": 0.49}, "initial-state_part_in_r²SCAN_eV": 0.58, "final-state_part_in_r²SCAN_eV": -0.05}], "in_r²SCAN": {"bader_charge_without_and_with_the_hole_e": [-0.69, -0.5], "correction_for_the_hole's_images_already_included_eV": 0.0}}, {"line": "Si 2p3/2", "atom": "Si11", "which_is": "surface Si bonded to 3 Co and 2 Si, and to O of the species", "atoms_like_it_with_itself": 1, "bond_lengths_ang": {"Co": [2.3, 2.31, 2.32], "Si": [2.58, 2.61], "species O": [1.75]}, "height_over_the_clean_face's_outermost_heavy_atom_ang": -0.1, "binding_energy_eV": {"r²SCAN": 99.64, "RPBE": 99.71, "PBEsol": 99.8}, "shifts": [{"from": "the substrate's own line", "eV": {"r²SCAN": 0.26, "RPBE": 0.21, "PBEsol": 0.23}, "initial-state_part_in_r²SCAN_eV": 0.27, "final-state_part_in_r²SCAN_eV": -0.01}], "in_r²SCAN": {"bader_charge_without_and_with_the_hole_e": [1.1, 0.33], "correction_for_the_hole's_images_already_included_eV": 0.0}}, {"line": "Si 2p3/2", "atom": "Si12", "which_is": "surface Si bonded to 3 Co and 2 Si, and to C of the species", "atoms_like_it_with_itself": 1, "bond_lengths_ang": {"Co": [2.29, 2.29, 2.42], "Si": [2.56, 2.57], "species C": [1.97]}, "height_over_the_clean_face's_outermost_heavy_atom_ang": 0.0, "binding_energy_eV": {"r²SCAN": 99.08, "RPBE": 99.19, "PBEsol": 99.31}, "shifts": [{"from": "the substrate's own line", "eV": {"r²SCAN": -0.31, "RPBE": -0.3, "PBEsol": -0.26}, "initial-state_part_in_r²SCAN_eV": -0.23, "final-state_part_in_r²SCAN_eV": -0.08}], "in_r²SCAN": {"bader_charge_without_and_with_the_hole_e": [0.9, -0.03], "correction_for_the_hole's_images_already_included_eV": 0.0}}], "agreement_of_the_functionals": {"shifts_whose_sign_they_agree_on": 3, "shifts_whose_sign_they_disagree_on": 0, "other_shifts_within_0.1_eV_of_zero_in_one_or_more": 2, "their_mean_span": "0.03 eV, or 13% of the shifts' mean size"}, "clean_face's_top_atoms'_binding_energies_in_r²SCAN_eV": ["Si bonded to 3 Co and 3 Si, 0.0 Å deep: 98.54", "Co bonded to 7 Si, 0.7 Å deep: 778.24", "Si bonded to 4 Co and 3 Si, 1.4 Å deep: 99.23", "Si bonded to 4 Co, 2.9 Å deep: 99.33"], "structure": {"about": "In Å, with z along the outward normal. The atoms with lines are numbered, and the rest of the species and the slab's nearest atoms follow.", "cell_ang": [[11.259, 0.0, 0.0], [-5.629, 9.75, 0.0], [0.0, 0.0, 23.0]], "atoms": ["W1 0.00 0.00 0.00", "O2 3.22 -0.46 -0.87", "O3 -3.10 -0.79 -0.49", "C4 2.09 0.15 -1.40", "C5 -1.96 -0.33 -0.83", "O6 -0.06 3.09 0.82", "C7 -0.08 2.06 0.32", "Si8 0.56 -1.11 -2.29", "Co9 2.27 -0.19 -3.38", "Co10 -1.40 -0.01 -2.52", "Si11 4.10 -1.07 -2.25", "Si12 2.26 1.93 -2.23", "C 1.51 0.07 1.37", "O 2.33 0.09 2.16", "C -1.26 -0.04 1.55", "O -2.01 -0.11 2.42", "C 0.19 -1.99 0.35", "O 0.31 -3.05 0.76", "Si -3.44 -1.12 -2.25", "Si 2.28 0.19 -5.53", "Si 2.31 -2.40 -3.58", "Co 0.40 -3.30 -2.84", "Si -1.45 2.24 -2.21", "Si 4.15 1.06 -3.74", "Co 0.45 3.18 -2.89", "Co 4.10 3.14 -2.86", "Co 4.17 -3.32 -2.77", "Co 6.01 -0.08 -3.08", "Si 0.37 1.08 -3.74", "Si -1.46 -2.16 -3.57", "Si -3.30 1.04 -3.61", "Si -1.46 0.04 -5.10", "Si 6.01 -2.30 -3.56", "Si -3.34 -5.42 -3.66", "Co 2.29 -2.03 -5.84", "Co -3.33 -3.27 -2.87", "Co 0.33 1.18 -5.99", "Si 0.40 -3.21 -5.14", "Co 4.19 1.23 -6.03", "Si 4.16 -3.22 -5.12"]}, "run_times": ["the ground state of a slab in VASP, in PBEsol and then RPBE and then r²SCAN (94 atoms): 3,284 s on 16 vCPUs (AMD EPYC).", "a core hole of a slab in VASP, in PBEsol and then RPBE and then r²SCAN, 12 runs (94 atoms): 1,480 to 2,842 s each on 16 vCPUs (AMD EPYC, Intel Xeon)."]}